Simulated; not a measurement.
{"series": "Oxygen vacancies in amorphous In–Ga–Zn oxides with In:Ga = 1:2", "what_changes": "Zn's share of the cations, and the rate of cooling where the members' names differ in it", "about": "These values are gathered from the members' own records, and the series may have further members that aren't given here. A pair of members is compared in the methods that have both. The methods disagree on it if two put it in opposite orders, each by more than any stated margin, and it's otherwise too close to tell if one is within that margin. Signs are counted likewise. A percentage is null where the mean size is within the margin. Agreement between methods doesn't show that they're right.", "quantities": [{"quantity": "the share of sites that aren't at charge +2 with the Fermi level at the conduction edge, before any hop, in %", "methods_and_checks": ["Plane-wave PAW DFT, in periodic amorphous cells of about 72 metal atoms that a learned potential quenched and r²SCAN relaxed. r²SCAN found the structures, and the hybrids are single points there. DD-PBE0 has 1/ε∞ of exact exchange, and HISS is a double range-separated hybrid. \"HSE06, relaxed\" is no single point, but has each structure converged again in HSE06. At each charge DFT relaxed starting structures about the site, and for a full shell that stayed there a learned potential proposed more. The lowest form at the site was taken, which needn't be the lowest in the cell. Where hops were searched, it then settled, step by step, into any lower minimum that it reaches with its electrons kept, either over less than 0.2 eV or, if that minimum is no hop away, by a way no higher than its lowest hop. Values are for the settled form unless they say otherwise. A vacancy lies at that O site of the perfect film which is left over when all O are matched to those by the least movement, so it can move while trapped electrons stay on some of the same metals. An ionised one often settles at another site, and its main level then includes that move. Annealing, which wasn't done, would let an ionised one find lower sites and the glass close up further about it, and so raise its levels. A formation energy has the Fermi level at the conduction edge, counts O from ½O₂ and H from ½H₂ at rest, and has Kumagai and Oba's correction for a charge's images. A level (q/q′) is the Fermi level at which those charges tie. Levels are counted from the same method's conduction edge in the perfect cell, with its atoms at rest, so a negative one is in the gap and a positive one in the band. A site that traps nothing in r²SCAN counts as a donor in the hybrids too, in which no search was made. From each method's conduction edge, 29 levels lay on average 0.57 eV higher in r²SCAN than in the RPA with G₀W₀'s edge, and 0.40 higher in HSE06 (19 and 14% of G₀W₀'s gap). DD-PBE0's and HISS's differed from the RPA's by 2 and 5% of it (root mean squares), though their gaps are 17% wider. In a larger sample r²SCAN's offset from the RPA was about 60% greater in Ga₂O₃ than in In-rich films, and HSE06's 35% (from seven and eight levels), so both probably understate a fall in levels with Ga. Shallow forms may ionise in a larger cell, and are commonest in films with little Ga. We found no measured thermodynamic level or formation energy of this defect in an amorphous film, so those and their trends with composition are unchecked. In crystalline ZnO, each method makes the vacancy deep, with no stable +1 charge, as is observed. Its filled level's depth there was 32% (1.0 eV) less than its absorption peak's energy in HSE06, which misses our bar of 0.8 eV, and 9 to 11% less in DD-PBE0 and HISS. With no bar set, 53 neutral vacancies' filled levels in amorphous InGaZnO₄ were compared with the mean optical depths of states in two sorts of transistor, which were put down to vacancies only by comparison with DFT. On average HSE06's were 17 and 31% too shallow, DD-PBE0's 36 and 13% too deep, and HISS's within 15%. HSE06's gap of amorphous InGaZnO₄ is 21% under measured ones, and DD-PBE0's and HISS's are 8 to 9% over."], "members": [{"member": "In:Ga:Zn = 1:2:0, cooled at 10 K/ps", "note": "Of 32 sites.", "r²SCAN": 28.0, "HSE06": 41.0, "DD-PBE0": 69.0, "HISS": 62.0}, {"member": "In:Ga:Zn = 1:2:1, cooled at 10 K/ps", "note": "Of 32 sites.", "r²SCAN": 41.0, "HSE06": 56.0, "DD-PBE0": 91.0, "HISS": 84.0}], "agreement": {"margin": 12.0, "all methods": {"on_each_member's_sign": {"agree": 2, "disagree": 0}, "on_each_pair's_order": {"agree": 1, "disagree": 0}}, "HSE06 against r²SCAN": {"on_each_member's_sign": {"agree": 2, "disagree": 0}, "on_each_pair's_order": {"agree": 1, "disagree": 0}, "mean_difference": 14.0, "mean_absolute_difference_as_percent_of_the_mean_size": 40.6, "mean_absolute_difference_in_changes_between_members_as_percent_of_their_mean_size": 15.4}, "DD-PBE0 against r²SCAN": {"on_each_member's_sign": {"agree": 2, "disagree": 0}, "on_each_pair's_order": {"agree": 1, "disagree": 0}, "mean_difference": 45.5, "mean_absolute_difference_as_percent_of_the_mean_size": 131.9, "mean_absolute_difference_in_changes_between_members_as_percent_of_their_mean_size": 69.2}, "HISS against r²SCAN": {"on_each_member's_sign": {"agree": 2, "disagree": 0}, "on_each_pair's_order": {"agree": 1, "disagree": 0}, "mean_difference": 38.5, "mean_absolute_difference_as_percent_of_the_mean_size": 111.6, "mean_absolute_difference_in_changes_between_members_as_percent_of_their_mean_size": 69.2}}}, {"quantity": "the mean over sites of the level (+2/0) from the conduction edge, in eV", "methods_and_checks": ["Plane-wave PAW DFT, in periodic amorphous cells of about 72 metal atoms that a learned potential quenched and r²SCAN relaxed. r²SCAN found the structures, and the hybrids are single points there. DD-PBE0 has 1/ε∞ of exact exchange, and HISS is a double range-separated hybrid. \"HSE06, relaxed\" is no single point, but has each structure converged again in HSE06. At each charge DFT relaxed starting structures about the site, and for a full shell that stayed there a learned potential proposed more. The lowest form at the site was taken, which needn't be the lowest in the cell. Where hops were searched, it then settled, step by step, into any lower minimum that it reaches with its electrons kept, either over less than 0.2 eV or, if that minimum is no hop away, by a way no higher than its lowest hop. Values are for the settled form unless they say otherwise. A vacancy lies at that O site of the perfect film which is left over when all O are matched to those by the least movement, so it can move while trapped electrons stay on some of the same metals. An ionised one often settles at another site, and its main level then includes that move. Annealing, which wasn't done, would let an ionised one find lower sites and the glass close up further about it, and so raise its levels. A formation energy has the Fermi level at the conduction edge, counts O from ½O₂ and H from ½H₂ at rest, and has Kumagai and Oba's correction for a charge's images. A level (q/q′) is the Fermi level at which those charges tie. Levels are counted from the same method's conduction edge in the perfect cell, with its atoms at rest, so a negative one is in the gap and a positive one in the band. A site that has no such form, as one that traps nothing, has no value. Two sites of a cell that give the same values, as where they lead to one form, count once. The methods share their sites, so they can agree on a difference that is only the sites' scatter, and the margin is only about one standard error of a difference. From each method's conduction edge, 29 levels lay on average 0.57 eV higher in r²SCAN than in the RPA with G₀W₀'s edge, and 0.40 higher in HSE06 (19 and 14% of G₀W₀'s gap). DD-PBE0's and HISS's differed from the RPA's by 2 and 5% of it (root mean squares), though their gaps are 17% wider. In a larger sample r²SCAN's offset from the RPA was about 60% greater in Ga₂O₃ than in In-rich films, and HSE06's 35% (from seven and eight levels), so both probably understate a fall in levels with Ga. Shallow forms may ionise in a larger cell, and are commonest in films with little Ga. We found no measured thermodynamic level or formation energy of this defect in an amorphous film, so those and their trends with composition are unchecked. In crystalline ZnO, each method makes the vacancy deep, with no stable +1 charge, as is observed. Its filled level's depth there was 32% (1.0 eV) less than its absorption peak's energy in HSE06, which misses our bar of 0.8 eV, and 9 to 11% less in DD-PBE0 and HISS. With no bar set, 53 neutral vacancies' filled levels in amorphous InGaZnO₄ were compared with the mean optical depths of states in two sorts of transistor, which were put down to vacancies only by comparison with DFT. On average HSE06's were 17 and 31% too shallow, DD-PBE0's 36 and 13% too deep, and HISS's within 15%. HSE06's gap of amorphous InGaZnO₄ is 21% under measured ones, and DD-PBE0's and HISS's are 8 to 9% over."], "members": [{"member": "In:Ga:Zn = 1:2:0, cooled at 10 K/ps", "note": "Over 32 of 32 sites, with a standard error of about 0.09. At 1 of those 32 sites it rests on a form that is shallow in r²SCAN, with a filled level over the conduction edge or within 0.3 eV of it, and half or more of such forms ionised in a larger cell.", "r²SCAN": 0.29, "HSE06": 0.07, "DD-PBE0": -0.35, "HISS": -0.25, "HSE06, relaxed": 0.04}, {"member": "In:Ga:Zn = 1:2:1, cooled at 10 K/ps", "note": "Over 31 of 32 sites, with a standard error of about 0.08.", "r²SCAN": 0.09, "HSE06": -0.12, "DD-PBE0": -0.56, "HISS": -0.43, "HSE06, relaxed": -0.16}], "agreement": {"margin": 0.13, "all methods": {"on_each_member's_sign": {"agree": 0, "disagree": 1, "too_close_to_tell": 1}, "on_each_pair's_order": {"agree": 1, "disagree": 0}}, "HSE06 against r²SCAN": {"on_each_member's_sign": {"agree": 0, "disagree": 0, "too_close_to_tell": 2}, "on_each_pair's_order": {"agree": 1, "disagree": 0}, "mean_difference": -0.215, "mean_absolute_difference_as_percent_of_the_mean_size": 113.2, "mean_absolute_difference_in_changes_between_members_as_percent_of_their_mean_size": 5.0}, "DD-PBE0 against r²SCAN": {"on_each_member's_sign": {"agree": 0, "disagree": 1, "too_close_to_tell": 1}, "on_each_pair's_order": {"agree": 1, "disagree": 0}, "mean_difference": -0.645, "mean_absolute_difference_as_percent_of_the_mean_size": 339.5, "mean_absolute_difference_in_changes_between_members_as_percent_of_their_mean_size": 5.0}, "HISS against r²SCAN": {"on_each_member's_sign": {"agree": 0, "disagree": 1, "too_close_to_tell": 1}, "on_each_pair's_order": {"agree": 1, "disagree": 0}, "mean_difference": -0.53, "mean_absolute_difference_as_percent_of_the_mean_size": 278.9, "mean_absolute_difference_in_changes_between_members_as_percent_of_their_mean_size": 10.0}, "HSE06, relaxed against r²SCAN": {"on_each_member's_sign": {"agree": 0, "disagree": 0, "too_close_to_tell": 2}, "on_each_pair's_order": {"agree": 1, "disagree": 0}, "mean_difference": -0.25, "mean_absolute_difference_as_percent_of_the_mean_size": 131.6, "mean_absolute_difference_in_changes_between_members_as_percent_of_their_mean_size": 0.0}}}, {"quantity": "the mean over sites of the level (+2/0) from the conduction edge once each charge has made the most downhill of its lowest few hops, if any, in eV", "methods_and_checks": ["Plane-wave PAW DFT, in periodic amorphous cells of about 72 metal atoms that a learned potential quenched and r²SCAN relaxed. r²SCAN found the structures, and the hybrids are single points there. DD-PBE0 has 1/ε∞ of exact exchange, and HISS is a double range-separated hybrid. \"HSE06, relaxed\" is no single point, but has each structure converged again in HSE06. At each charge DFT relaxed starting structures about the site, and for a full shell that stayed there a learned potential proposed more. The lowest form at the site was taken, which needn't be the lowest in the cell. Where hops were searched, it then settled, step by step, into any lower minimum that it reaches with its electrons kept, either over less than 0.2 eV or, if that minimum is no hop away, by a way no higher than its lowest hop. Values are for the settled form unless they say otherwise. A vacancy lies at that O site of the perfect film which is left over when all O are matched to those by the least movement, so it can move while trapped electrons stay on some of the same metals. An ionised one often settles at another site, and its main level then includes that move. Annealing, which wasn't done, would let an ionised one find lower sites and the glass close up further about it, and so raise its levels. A formation energy has the Fermi level at the conduction edge, counts O from ½O₂ and H from ½H₂ at rest, and has Kumagai and Oba's correction for a charge's images. A level (q/q′) is the Fermi level at which those charges tie. Levels are counted from the same method's conduction edge in the perfect cell, with its atoms at rest, so a negative one is in the gap and a positive one in the band. A site that has no such form, as one that traps nothing, has no value. Two sites of a cell that give the same values, as where they lead to one form, count once. The methods share their sites, so they can agree on a difference that is only the sites' scatter, and the margin is only about one standard error of a difference. From each method's conduction edge, 29 levels lay on average 0.57 eV higher in r²SCAN than in the RPA with G₀W₀'s edge, and 0.40 higher in HSE06 (19 and 14% of G₀W₀'s gap). DD-PBE0's and HISS's differed from the RPA's by 2 and 5% of it (root mean squares), though their gaps are 17% wider. In a larger sample r²SCAN's offset from the RPA was about 60% greater in Ga₂O₃ than in In-rich films, and HSE06's 35% (from seven and eight levels), so both probably understate a fall in levels with Ga. Shallow forms may ionise in a larger cell, and are commonest in films with little Ga. We found no measured thermodynamic level or formation energy of this defect in an amorphous film, so those and their trends with composition are unchecked. In crystalline ZnO, each method makes the vacancy deep, with no stable +1 charge, as is observed. Its filled level's depth there was 32% (1.0 eV) less than its absorption peak's energy in HSE06, which misses our bar of 0.8 eV, and 9 to 11% less in DD-PBE0 and HISS. With no bar set, 53 neutral vacancies' filled levels in amorphous InGaZnO₄ were compared with the mean optical depths of states in two sorts of transistor, which were put down to vacancies only by comparison with DFT. On average HSE06's were 17 and 31% too shallow, DD-PBE0's 36 and 13% too deep, and HISS's within 15%. HSE06's gap of amorphous InGaZnO₄ is 21% under measured ones, and DD-PBE0's and HISS's are 8 to 9% over."], "members": [{"member": "In:Ga:Zn = 1:2:0, cooled at 10 K/ps", "note": "Over 32 of 32 sites, with a standard error of about 0.07. At 1 of those 32 sites it rests on a form that is shallow in r²SCAN, with a filled level over the conduction edge or within 0.3 eV of it, and half or more of such forms ionised in a larger cell.", "r²SCAN": 0.4, "HSE06": 0.19, "DD-PBE0": -0.24, "HISS": -0.12, "HSE06, relaxed": 0.16}, {"member": "In:Ga:Zn = 1:2:1, cooled at 10 K/ps", "note": "Over 31 of 32 sites, with a standard error of about 0.06.", "r²SCAN": 0.39, "HSE06": 0.18, "DD-PBE0": -0.25, "HISS": -0.11, "HSE06, relaxed": 0.15}], "agreement": {"margin": 0.1, "all methods": {"on_each_member's_sign": {"agree": 0, "disagree": 2}, "on_each_pair's_order": {"agree": 0, "disagree": 0, "too_close_to_tell": 1}}, "HSE06 against r²SCAN": {"on_each_member's_sign": {"agree": 2, "disagree": 0}, "on_each_pair's_order": {"agree": 0, "disagree": 0, "too_close_to_tell": 1}, "mean_difference": -0.21, "mean_absolute_difference_as_percent_of_the_mean_size": 53.2, "mean_absolute_difference_in_changes_between_members_as_percent_of_their_mean_size": null}, "DD-PBE0 against r²SCAN": {"on_each_member's_sign": {"agree": 0, "disagree": 2}, "on_each_pair's_order": {"agree": 0, "disagree": 0, "too_close_to_tell": 1}, "mean_difference": -0.64, "mean_absolute_difference_as_percent_of_the_mean_size": 162.0, "mean_absolute_difference_in_changes_between_members_as_percent_of_their_mean_size": null}, "HISS against r²SCAN": {"on_each_member's_sign": {"agree": 0, "disagree": 2}, "on_each_pair's_order": {"agree": 0, "disagree": 0, "too_close_to_tell": 1}, "mean_difference": -0.51, "mean_absolute_difference_as_percent_of_the_mean_size": 129.1, "mean_absolute_difference_in_changes_between_members_as_percent_of_their_mean_size": null}, "HSE06, relaxed against r²SCAN": {"on_each_member's_sign": {"agree": 2, "disagree": 0}, "on_each_pair's_order": {"agree": 0, "disagree": 0, "too_close_to_tell": 1}, "mean_difference": -0.24, "mean_absolute_difference_as_percent_of_the_mean_size": 60.8, "mean_absolute_difference_in_changes_between_members_as_percent_of_their_mean_size": null}}}, {"quantity": "the mean over sites of the level (+2/0) from the conduction edge with both charges at the chosen site, before any settling elsewhere, in eV", "methods_and_checks": ["Plane-wave PAW DFT, in periodic amorphous cells of about 72 metal atoms that a learned potential quenched and r²SCAN relaxed. r²SCAN found the structures, and the hybrids are single points there. DD-PBE0 has 1/ε∞ of exact exchange, and HISS is a double range-separated hybrid. \"HSE06, relaxed\" is no single point, but has each structure converged again in HSE06. At each charge DFT relaxed starting structures about the site, and for a full shell that stayed there a learned potential proposed more. The lowest form at the site was taken, which needn't be the lowest in the cell. Where hops were searched, it then settled, step by step, into any lower minimum that it reaches with its electrons kept, either over less than 0.2 eV or, if that minimum is no hop away, by a way no higher than its lowest hop. Values are for the settled form unless they say otherwise. A vacancy lies at that O site of the perfect film which is left over when all O are matched to those by the least movement, so it can move while trapped electrons stay on some of the same metals. An ionised one often settles at another site, and its main level then includes that move. Annealing, which wasn't done, would let an ionised one find lower sites and the glass close up further about it, and so raise its levels. A formation energy has the Fermi level at the conduction edge, counts O from ½O₂ and H from ½H₂ at rest, and has Kumagai and Oba's correction for a charge's images. A level (q/q′) is the Fermi level at which those charges tie. Levels are counted from the same method's conduction edge in the perfect cell, with its atoms at rest, so a negative one is in the gap and a positive one in the band. A site that has no such form, as one that traps nothing, has no value. Two sites of a cell that give the same values, as where they lead to one form, count once. The methods share their sites, so they can agree on a difference that is only the sites' scatter, and the margin is only about one standard error of a difference. From each method's conduction edge, 29 levels lay on average 0.57 eV higher in r²SCAN than in the RPA with G₀W₀'s edge, and 0.40 higher in HSE06 (19 and 14% of G₀W₀'s gap). DD-PBE0's and HISS's differed from the RPA's by 2 and 5% of it (root mean squares), though their gaps are 17% wider. In a larger sample r²SCAN's offset from the RPA was about 60% greater in Ga₂O₃ than in In-rich films, and HSE06's 35% (from seven and eight levels), so both probably understate a fall in levels with Ga. Shallow forms may ionise in a larger cell, and are commonest in films with little Ga. We found no measured thermodynamic level or formation energy of this defect in an amorphous film, so those and their trends with composition are unchecked. In crystalline ZnO, each method makes the vacancy deep, with no stable +1 charge, as is observed. Its filled level's depth there was 32% (1.0 eV) less than its absorption peak's energy in HSE06, which misses our bar of 0.8 eV, and 9 to 11% less in DD-PBE0 and HISS. With no bar set, 53 neutral vacancies' filled levels in amorphous InGaZnO₄ were compared with the mean optical depths of states in two sorts of transistor, which were put down to vacancies only by comparison with DFT. On average HSE06's were 17 and 31% too shallow, DD-PBE0's 36 and 13% too deep, and HISS's within 15%. HSE06's gap of amorphous InGaZnO₄ is 21% under measured ones, and DD-PBE0's and HISS's are 8 to 9% over."], "members": [{"member": "In:Ga:Zn = 1:2:0, cooled at 10 K/ps", "note": "Over 31 of 32 sites, with a standard error of about 0.08. At 1 of those 31 sites it rests on a form that is shallow in r²SCAN, with a filled level over the conduction edge or within 0.3 eV of it, and half or more of such forms ionised in a larger cell.", "r²SCAN": 0.01, "HSE06": -0.22, "DD-PBE0": -0.65, "HISS": -0.57, "HSE06, relaxed": -0.25}, {"member": "In:Ga:Zn = 1:2:1, cooled at 10 K/ps", "note": "Over 31 of 32 sites, with a standard error of about 0.06.", "r²SCAN": -0.07, "HSE06": -0.29, "DD-PBE0": -0.72, "HISS": -0.61, "HSE06, relaxed": -0.32}], "agreement": {"margin": 0.11, "all methods": {"on_each_member's_sign": {"agree": 0, "disagree": 0, "too_close_to_tell": 2}, "on_each_pair's_order": {"agree": 0, "disagree": 0, "too_close_to_tell": 1}}, "HSE06 against r²SCAN": {"on_each_member's_sign": {"agree": 0, "disagree": 0, "too_close_to_tell": 2}, "on_each_pair's_order": {"agree": 0, "disagree": 0, "too_close_to_tell": 1}, "mean_difference": -0.225, "mean_absolute_difference_as_percent_of_the_mean_size": null, "mean_absolute_difference_in_changes_between_members_as_percent_of_their_mean_size": null}, "DD-PBE0 against r²SCAN": {"on_each_member's_sign": {"agree": 0, "disagree": 0, "too_close_to_tell": 2}, "on_each_pair's_order": {"agree": 0, "disagree": 0, "too_close_to_tell": 1}, "mean_difference": -0.655, "mean_absolute_difference_as_percent_of_the_mean_size": null, "mean_absolute_difference_in_changes_between_members_as_percent_of_their_mean_size": null}, "HISS against r²SCAN": {"on_each_member's_sign": {"agree": 0, "disagree": 0, "too_close_to_tell": 2}, "on_each_pair's_order": {"agree": 0, "disagree": 0, "too_close_to_tell": 1}, "mean_difference": -0.56, "mean_absolute_difference_as_percent_of_the_mean_size": null, "mean_absolute_difference_in_changes_between_members_as_percent_of_their_mean_size": null}, "HSE06, relaxed against r²SCAN": {"on_each_member's_sign": {"agree": 0, "disagree": 0, "too_close_to_tell": 2}, "on_each_pair's_order": {"agree": 0, "disagree": 0, "too_close_to_tell": 1}, "mean_difference": -0.255, "mean_absolute_difference_as_percent_of_the_mean_size": null, "mean_absolute_difference_in_changes_between_members_as_percent_of_their_mean_size": null}}}, {"quantity": "the mean over sites of the formation energy at charge +2, in eV", "methods_and_checks": ["Plane-wave PAW DFT, in periodic amorphous cells of about 72 metal atoms that a learned potential quenched and r²SCAN relaxed. r²SCAN found the structures, and the hybrids are single points there. DD-PBE0 has 1/ε∞ of exact exchange, and HISS is a double range-separated hybrid. \"HSE06, relaxed\" is no single point, but has each structure converged again in HSE06. At each charge DFT relaxed starting structures about the site, and for a full shell that stayed there a learned potential proposed more. The lowest form at the site was taken, which needn't be the lowest in the cell. Where hops were searched, it then settled, step by step, into any lower minimum that it reaches with its electrons kept, either over less than 0.2 eV or, if that minimum is no hop away, by a way no higher than its lowest hop. Values are for the settled form unless they say otherwise. A vacancy lies at that O site of the perfect film which is left over when all O are matched to those by the least movement, so it can move while trapped electrons stay on some of the same metals. An ionised one often settles at another site, and its main level then includes that move. Annealing, which wasn't done, would let an ionised one find lower sites and the glass close up further about it, and so raise its levels. A formation energy has the Fermi level at the conduction edge, counts O from ½O₂ and H from ½H₂ at rest, and has Kumagai and Oba's correction for a charge's images. A level (q/q′) is the Fermi level at which those charges tie. Levels are counted from the same method's conduction edge in the perfect cell, with its atoms at rest, so a negative one is in the gap and a positive one in the band. A site that has no such form, as one that traps nothing, has no value. Two sites of a cell that give the same values, as where they lead to one form, count once. The methods share their sites, so they can agree on a difference that is only the sites' scatter, and the margin is only about one standard error of a difference. From each method's conduction edge, 29 levels lay on average 0.57 eV higher in r²SCAN than in the RPA with G₀W₀'s edge, and 0.40 higher in HSE06 (19 and 14% of G₀W₀'s gap). DD-PBE0's and HISS's differed from the RPA's by 2 and 5% of it (root mean squares), though their gaps are 17% wider. In a larger sample r²SCAN's offset from the RPA was about 60% greater in Ga₂O₃ than in In-rich films, and HSE06's 35% (from seven and eight levels), so both probably understate a fall in levels with Ga. Shallow forms may ionise in a larger cell, and are commonest in films with little Ga. We found no measured thermodynamic level or formation energy of this defect in an amorphous film, so those and their trends with composition are unchecked. In crystalline ZnO, each method makes the vacancy deep, with no stable +1 charge, as is observed. Its filled level's depth there was 32% (1.0 eV) less than its absorption peak's energy in HSE06, which misses our bar of 0.8 eV, and 9 to 11% less in DD-PBE0 and HISS. With no bar set, 53 neutral vacancies' filled levels in amorphous InGaZnO₄ were compared with the mean optical depths of states in two sorts of transistor, which were put down to vacancies only by comparison with DFT. On average HSE06's were 17 and 31% too shallow, DD-PBE0's 36 and 13% too deep, and HISS's within 15%. HSE06's gap of amorphous InGaZnO₄ is 21% under measured ones, and DD-PBE0's and HISS's are 8 to 9% over."], "members": [{"member": "In:Ga:Zn = 1:2:0, cooled at 10 K/ps", "note": "Over 31 of 32 sites, with a standard error of about 0.16.", "r²SCAN": 3.3, "HSE06": 3.52, "DD-PBE0": 4.43, "HISS": 4.56, "HSE06, relaxed": 3.58}, {"member": "In:Ga:Zn = 1:2:1, cooled at 10 K/ps", "note": "Over 31 of 32 sites, with a standard error of about 0.15.", "r²SCAN": 3.61, "HSE06": 3.84, "DD-PBE0": 4.78, "HISS": 4.87, "HSE06, relaxed": 3.9}], "agreement": {"margin": 0.23, "all methods": {"on_each_member's_sign": {"agree": 2, "disagree": 0}, "on_each_pair's_order": {"agree": 1, "disagree": 0}}, "HSE06 against r²SCAN": {"on_each_member's_sign": {"agree": 2, "disagree": 0}, "on_each_pair's_order": {"agree": 1, "disagree": 0}, "mean_difference": 0.225, "mean_absolute_difference_as_percent_of_the_mean_size": 6.5, "mean_absolute_difference_in_changes_between_members_as_percent_of_their_mean_size": 3.2}, "DD-PBE0 against r²SCAN": {"on_each_member's_sign": {"agree": 2, "disagree": 0}, "on_each_pair's_order": {"agree": 1, "disagree": 0}, "mean_difference": 1.15, "mean_absolute_difference_as_percent_of_the_mean_size": 33.3, "mean_absolute_difference_in_changes_between_members_as_percent_of_their_mean_size": 12.9}, "HISS against r²SCAN": {"on_each_member's_sign": {"agree": 2, "disagree": 0}, "on_each_pair's_order": {"agree": 1, "disagree": 0}, "mean_difference": 1.26, "mean_absolute_difference_as_percent_of_the_mean_size": 36.5, "mean_absolute_difference_in_changes_between_members_as_percent_of_their_mean_size": 0.0}, "HSE06, relaxed against r²SCAN": {"on_each_member's_sign": {"agree": 2, "disagree": 0}, "on_each_pair's_order": {"agree": 1, "disagree": 0}, "mean_difference": 0.285, "mean_absolute_difference_as_percent_of_the_mean_size": 8.2, "mean_absolute_difference_in_changes_between_members_as_percent_of_their_mean_size": 3.2}}}, {"quantity": "the mean over sites of the formation energy at charge 0, in eV", "methods_and_checks": ["Plane-wave PAW DFT, in periodic amorphous cells of about 72 metal atoms that a learned potential quenched and r²SCAN relaxed. r²SCAN found the structures, and the hybrids are single points there. DD-PBE0 has 1/ε∞ of exact exchange, and HISS is a double range-separated hybrid. \"HSE06, relaxed\" is no single point, but has each structure converged again in HSE06. At each charge DFT relaxed starting structures about the site, and for a full shell that stayed there a learned potential proposed more. The lowest form at the site was taken, which needn't be the lowest in the cell. Where hops were searched, it then settled, step by step, into any lower minimum that it reaches with its electrons kept, either over less than 0.2 eV or, if that minimum is no hop away, by a way no higher than its lowest hop. Values are for the settled form unless they say otherwise. A vacancy lies at that O site of the perfect film which is left over when all O are matched to those by the least movement, so it can move while trapped electrons stay on some of the same metals. An ionised one often settles at another site, and its main level then includes that move. Annealing, which wasn't done, would let an ionised one find lower sites and the glass close up further about it, and so raise its levels. A formation energy has the Fermi level at the conduction edge, counts O from ½O₂ and H from ½H₂ at rest, and has Kumagai and Oba's correction for a charge's images. A level (q/q′) is the Fermi level at which those charges tie. Levels are counted from the same method's conduction edge in the perfect cell, with its atoms at rest, so a negative one is in the gap and a positive one in the band. A site that has no such form, as one that traps nothing, has no value. Two sites of a cell that give the same values, as where they lead to one form, count once. The methods share their sites, so they can agree on a difference that is only the sites' scatter, and the margin is only about one standard error of a difference. From each method's conduction edge, 29 levels lay on average 0.57 eV higher in r²SCAN than in the RPA with G₀W₀'s edge, and 0.40 higher in HSE06 (19 and 14% of G₀W₀'s gap). DD-PBE0's and HISS's differed from the RPA's by 2 and 5% of it (root mean squares), though their gaps are 17% wider. In a larger sample r²SCAN's offset from the RPA was about 60% greater in Ga₂O₃ than in In-rich films, and HSE06's 35% (from seven and eight levels), so both probably understate a fall in levels with Ga. Shallow forms may ionise in a larger cell, and are commonest in films with little Ga. We found no measured thermodynamic level or formation energy of this defect in an amorphous film, so those and their trends with composition are unchecked. In crystalline ZnO, each method makes the vacancy deep, with no stable +1 charge, as is observed. Its filled level's depth there was 32% (1.0 eV) less than its absorption peak's energy in HSE06, which misses our bar of 0.8 eV, and 9 to 11% less in DD-PBE0 and HISS. With no bar set, 53 neutral vacancies' filled levels in amorphous InGaZnO₄ were compared with the mean optical depths of states in two sorts of transistor, which were put down to vacancies only by comparison with DFT. On average HSE06's were 17 and 31% too shallow, DD-PBE0's 36 and 13% too deep, and HISS's within 15%. HSE06's gap of amorphous InGaZnO₄ is 21% under measured ones, and DD-PBE0's and HISS's are 8 to 9% over."], "members": [{"member": "In:Ga:Zn = 1:2:0, cooled at 10 K/ps", "note": "Over 32 of 32 sites, with a standard error of about 0.07. At 1 of those 32 sites it rests on a form that is shallow in r²SCAN, with a filled level over the conduction edge or within 0.3 eV of it, and half or more of such forms ionised in a larger cell.", "r²SCAN": 3.83, "HSE06": 3.61, "DD-PBE0": 3.68, "HISS": 4.0, "HSE06, relaxed": 3.6}, {"member": "In:Ga:Zn = 1:2:1, cooled at 10 K/ps", "note": "Over 32 of 32 sites, with a standard error of about 0.05.", "r²SCAN": 3.79, "HSE06": 3.6, "DD-PBE0": 3.67, "HISS": 4.01, "HSE06, relaxed": 3.59}], "agreement": {"margin": 0.1, "all methods": {"on_each_member's_sign": {"agree": 2, "disagree": 0}, "on_each_pair's_order": {"agree": 0, "disagree": 0, "too_close_to_tell": 1}}, "HSE06 against r²SCAN": {"on_each_member's_sign": {"agree": 2, "disagree": 0}, "on_each_pair's_order": {"agree": 0, "disagree": 0, "too_close_to_tell": 1}, "mean_difference": -0.205, "mean_absolute_difference_as_percent_of_the_mean_size": 5.4, "mean_absolute_difference_in_changes_between_members_as_percent_of_their_mean_size": null}, "DD-PBE0 against r²SCAN": {"on_each_member's_sign": {"agree": 2, "disagree": 0}, "on_each_pair's_order": {"agree": 0, "disagree": 0, "too_close_to_tell": 1}, "mean_difference": -0.135, "mean_absolute_difference_as_percent_of_the_mean_size": 3.5, "mean_absolute_difference_in_changes_between_members_as_percent_of_their_mean_size": null}, "HISS against r²SCAN": {"on_each_member's_sign": {"agree": 2, "disagree": 0}, "on_each_pair's_order": {"agree": 0, "disagree": 0, "too_close_to_tell": 1}, "mean_difference": 0.195, "mean_absolute_difference_as_percent_of_the_mean_size": 5.1, "mean_absolute_difference_in_changes_between_members_as_percent_of_their_mean_size": null}, "HSE06, relaxed against r²SCAN": {"on_each_member's_sign": {"agree": 2, "disagree": 0}, "on_each_pair's_order": {"agree": 0, "disagree": 0, "too_close_to_tell": 1}, "mean_difference": -0.215, "mean_absolute_difference_as_percent_of_the_mean_size": 5.6, "mean_absolute_difference_in_changes_between_members_as_percent_of_their_mean_size": null}}}, {"quantity": "the mean over sites of the trapped electrons' Kohn–Sham level, where it's the highest filled one, at charge 0, from the conduction edge, in eV", "methods_and_checks": ["Plane-wave PAW DFT, in periodic amorphous cells of about 72 metal atoms that a learned potential quenched and r²SCAN relaxed. r²SCAN found the structures, and the hybrids are single points there. DD-PBE0 has 1/ε∞ of exact exchange, and HISS is a double range-separated hybrid. \"HSE06, relaxed\" is no single point, but has each structure converged again in HSE06. At each charge DFT relaxed starting structures about the site, and for a full shell that stayed there a learned potential proposed more. The lowest form at the site was taken, which needn't be the lowest in the cell. Where hops were searched, it then settled, step by step, into any lower minimum that it reaches with its electrons kept, either over less than 0.2 eV or, if that minimum is no hop away, by a way no higher than its lowest hop. Values are for the settled form unless they say otherwise. A vacancy lies at that O site of the perfect film which is left over when all O are matched to those by the least movement, so it can move while trapped electrons stay on some of the same metals. An ionised one often settles at another site, and its main level then includes that move. Annealing, which wasn't done, would let an ionised one find lower sites and the glass close up further about it, and so raise its levels. A formation energy has the Fermi level at the conduction edge, counts O from ½O₂ and H from ½H₂ at rest, and has Kumagai and Oba's correction for a charge's images. A level (q/q′) is the Fermi level at which those charges tie. Levels are counted from the same method's conduction edge in the perfect cell, with its atoms at rest, so a negative one is in the gap and a positive one in the band. A site that has no such form, as one that traps nothing, has no value. Two sites of a cell that give the same values, as where they lead to one form, count once. The methods share their sites, so they can agree on a difference that is only the sites' scatter, and the margin is only about one standard error of a difference. From each method's conduction edge, 29 levels lay on average 0.57 eV higher in r²SCAN than in the RPA with G₀W₀'s edge, and 0.40 higher in HSE06 (19 and 14% of G₀W₀'s gap). DD-PBE0's and HISS's differed from the RPA's by 2 and 5% of it (root mean squares), though their gaps are 17% wider. In a larger sample r²SCAN's offset from the RPA was about 60% greater in Ga₂O₃ than in In-rich films, and HSE06's 35% (from seven and eight levels), so both probably understate a fall in levels with Ga. Shallow forms may ionise in a larger cell, and are commonest in films with little Ga. We found no measured thermodynamic level or formation energy of this defect in an amorphous film, so those and their trends with composition are unchecked. In crystalline ZnO, each method makes the vacancy deep, with no stable +1 charge, as is observed. Its filled level's depth there was 32% (1.0 eV) less than its absorption peak's energy in HSE06, which misses our bar of 0.8 eV, and 9 to 11% less in DD-PBE0 and HISS. With no bar set, 53 neutral vacancies' filled levels in amorphous InGaZnO₄ were compared with the mean optical depths of states in two sorts of transistor, which were put down to vacancies only by comparison with DFT. On average HSE06's were 17 and 31% too shallow, DD-PBE0's 36 and 13% too deep, and HISS's within 15%. HSE06's gap of amorphous InGaZnO₄ is 21% under measured ones, and DD-PBE0's and HISS's are 8 to 9% over."], "members": [{"member": "In:Ga:Zn = 1:2:0, cooled at 10 K/ps", "note": "Over 32 of 32 sites, with a standard error of about 0.08. It leaves out any site whose level is buried in the valence band in one of these methods, and so may be too shallow. At 1 of those 32 sites it rests on a form that is shallow in r²SCAN, with a filled level over the conduction edge or within 0.3 eV of it, and half or more of such forms ionised in a larger cell.", "r²SCAN": -1.1, "HSE06": -1.75, "DD-PBE0": -2.67, "HISS": -2.34, "HSE06, relaxed": -1.82}, {"member": "In:Ga:Zn = 1:2:1, cooled at 10 K/ps", "note": "Over 27 of 32 sites, with a standard error of about 0.06. It leaves out any site whose level is buried in the valence band in one of these methods, and so may be too shallow.", "r²SCAN": -1.08, "HSE06": -1.76, "DD-PBE0": -2.71, "HISS": -2.35, "HSE06, relaxed": -1.8}], "agreement": {"margin": 0.11, "all methods": {"on_each_member's_sign": {"agree": 2, "disagree": 0}, "on_each_pair's_order": {"agree": 0, "disagree": 0, "too_close_to_tell": 1}}, "HSE06 against r²SCAN": {"on_each_member's_sign": {"agree": 2, "disagree": 0}, "on_each_pair's_order": {"agree": 0, "disagree": 0, "too_close_to_tell": 1}, "mean_difference": -0.665, "mean_absolute_difference_as_percent_of_the_mean_size": 61.0, "mean_absolute_difference_in_changes_between_members_as_percent_of_their_mean_size": null}, "DD-PBE0 against r²SCAN": {"on_each_member's_sign": {"agree": 2, "disagree": 0}, "on_each_pair's_order": {"agree": 0, "disagree": 0, "too_close_to_tell": 1}, "mean_difference": -1.6, "mean_absolute_difference_as_percent_of_the_mean_size": 146.8, "mean_absolute_difference_in_changes_between_members_as_percent_of_their_mean_size": null}, "HISS against r²SCAN": {"on_each_member's_sign": {"agree": 2, "disagree": 0}, "on_each_pair's_order": {"agree": 0, "disagree": 0, "too_close_to_tell": 1}, "mean_difference": -1.25, "mean_absolute_difference_as_percent_of_the_mean_size": 115.1, "mean_absolute_difference_in_changes_between_members_as_percent_of_their_mean_size": null}, "HSE06, relaxed against r²SCAN": {"on_each_member's_sign": {"agree": 2, "disagree": 0}, "on_each_pair's_order": {"agree": 0, "disagree": 0, "too_close_to_tell": 1}, "mean_difference": -0.72, "mean_absolute_difference_as_percent_of_the_mean_size": 66.1, "mean_absolute_difference_in_changes_between_members_as_percent_of_their_mean_size": null}}}, {"quantity": "the mean over sites of the barrier of the lowest hop found at charge +2 (the vacancy moves), in eV", "methods_and_checks": ["Plane-wave PAW DFT, in periodic amorphous cells of about 72 metal atoms that a learned potential quenched and r²SCAN relaxed. r²SCAN found the structures, and the hybrids are single points there. DD-PBE0 has 1/ε∞ of exact exchange, and HISS is a double range-separated hybrid. \"HSE06, relaxed\" is no single point, but has each structure converged again in HSE06. At each charge DFT relaxed starting structures about the site, and for a full shell that stayed there a learned potential proposed more. The lowest form at the site was taken, which needn't be the lowest in the cell. Where hops were searched, it then settled, step by step, into any lower minimum that it reaches with its electrons kept, either over less than 0.2 eV or, if that minimum is no hop away, by a way no higher than its lowest hop. Values are for the settled form unless they say otherwise. A vacancy lies at that O site of the perfect film which is left over when all O are matched to those by the least movement, so it can move while trapped electrons stay on some of the same metals. An ionised one often settles at another site, and its main level then includes that move. Annealing, which wasn't done, would let an ionised one find lower sites and the glass close up further about it, and so raise its levels. A hop moves an O or H by over 1.5 Å to another site, or changes what an H is bonded to. It keeps any trapped electrons at every minimum and saddle on its way, and in r²SCAN has a barrier back of at least 0.15 eV. Its barrier is r²SCAN's highest saddle over the start, with no zero-point energy or correction for images. Where it has several, those within 0.1 eV of that one were tested too, and some lower ones, as where its prefactor is large. Its rate adds the waiting time over any of them that lengthens the wait by a quarter or more in some method. An untested one may still be the slowest. A rate is along that one way, and counts no time in any minimum but the start. A hop's end may fall further. A single hop may be undone, so these aren't the activation energies of diffusion. A hop is a site's lowest of its sort in r²SCAN, even where the defect would sooner ionise. A site has no value where none of that sort was converged, and may have none where its search suggests a lower one, so those that have one needn't be typical. Nor has it one in a method in which the hop is shallow, with a filled level at its start or a counted saddle over the conduction edge or within 0.3 eV of it. Two sites of a cell that give the same values, as where they lead to one form, count once. The methods share their sites, so they can agree on a difference that is only the sites' scatter, and the margin is only about one standard error of a difference. Against the RPA at the same structures, 36 barriers of defects with H were on average 12% lower in r²SCAN, and 7 to 8% in HSE06 and DD-PBE0, while HISS's scattered by 12%. For 24 of bare vacancies, the root mean square difference was 5% in HSE06 and DD-PBE0, 10% in r²SCAN and 14% in HISS. Converged again in cells eight times as large, in r²SCAN at the lower cutoff, 61 barriers moved by 0.10 eV (root mean square; 12% of their mean), and most where the defect rearranges the film widely. Nine more had saddles whose filled level lay over r²SCAN's conduction edge or within 0.3 eV of it, and at least four of those ionised. Even with their electrons kept at the defect, the nine fell by 25% on average (17% in HSE06 at those structures), and two by over 75%. We found no measured barrier or rate that is known to be this defect's, so these values are unchecked. Models of films' anneals and transistors' drift that were built on like calculations have missed their tests against measurements."], "members": [{"member": "In:Ga:Zn = 1:2:0, cooled at 10 K/ps", "note": "Over 29 of 32 sites, with a standard error of about 0.07.", "r²SCAN": 0.66, "HSE06": 0.69, "DD-PBE0": 0.71, "HISS": 0.77, "HSE06, relaxed": 0.69}, {"member": "In:Ga:Zn = 1:2:1, cooled at 10 K/ps", "note": "Over 27 of 32 sites, with a standard error of about 0.06.", "r²SCAN": 0.53, "HSE06": 0.56, "DD-PBE0": 0.57, "HISS": 0.61, "HSE06, relaxed": 0.56}], "agreement": {"margin": 0.1, "all methods": {"on_each_member's_sign": {"agree": 2, "disagree": 0}, "on_each_pair's_order": {"agree": 1, "disagree": 0}}, "HSE06 against r²SCAN": {"on_each_member's_sign": {"agree": 2, "disagree": 0}, "on_each_pair's_order": {"agree": 1, "disagree": 0}, "mean_difference": 0.03, "mean_absolute_difference_as_percent_of_the_mean_size": 5.0, "mean_absolute_difference_in_changes_between_members_as_percent_of_their_mean_size": 0.0}, "DD-PBE0 against r²SCAN": {"on_each_member's_sign": {"agree": 2, "disagree": 0}, "on_each_pair's_order": {"agree": 1, "disagree": 0}, "mean_difference": 0.045, "mean_absolute_difference_as_percent_of_the_mean_size": 7.6, "mean_absolute_difference_in_changes_between_members_as_percent_of_their_mean_size": 7.7}, "HISS against r²SCAN": {"on_each_member's_sign": {"agree": 2, "disagree": 0}, "on_each_pair's_order": {"agree": 1, "disagree": 0}, "mean_difference": 0.095, "mean_absolute_difference_as_percent_of_the_mean_size": 16.0, "mean_absolute_difference_in_changes_between_members_as_percent_of_their_mean_size": 23.1}, "HSE06, relaxed against r²SCAN": {"on_each_member's_sign": {"agree": 2, "disagree": 0}, "on_each_pair's_order": {"agree": 1, "disagree": 0}, "mean_difference": 0.03, "mean_absolute_difference_as_percent_of_the_mean_size": 5.0, "mean_absolute_difference_in_changes_between_members_as_percent_of_their_mean_size": 0.0}}}, {"quantity": "the mean over sites of log10 of the rate per second of the lowest hop found at charge +2 (the vacancy moves), at 400 °C", "methods_and_checks": ["Plane-wave PAW DFT, in periodic amorphous cells of about 72 metal atoms that a learned potential quenched and r²SCAN relaxed. r²SCAN found the structures, and the hybrids are single points there. DD-PBE0 has 1/ε∞ of exact exchange, and HISS is a double range-separated hybrid. \"HSE06, relaxed\" is no single point, but has each structure converged again in HSE06. At each charge DFT relaxed starting structures about the site, and for a full shell that stayed there a learned potential proposed more. The lowest form at the site was taken, which needn't be the lowest in the cell. Where hops were searched, it then settled, step by step, into any lower minimum that it reaches with its electrons kept, either over less than 0.2 eV or, if that minimum is no hop away, by a way no higher than its lowest hop. Values are for the settled form unless they say otherwise. A vacancy lies at that O site of the perfect film which is left over when all O are matched to those by the least movement, so it can move while trapped electrons stay on some of the same metals. An ionised one often settles at another site, and its main level then includes that move. Annealing, which wasn't done, would let an ionised one find lower sites and the glass close up further about it, and so raise its levels. A hop moves an O or H by over 1.5 Å to another site, or changes what an H is bonded to. It keeps any trapped electrons at every minimum and saddle on its way, and in r²SCAN has a barrier back of at least 0.15 eV. Its barrier is r²SCAN's highest saddle over the start, with no zero-point energy or correction for images. Where it has several, those within 0.1 eV of that one were tested too, and some lower ones, as where its prefactor is large. Its rate adds the waiting time over any of them that lengthens the wait by a quarter or more in some method. An untested one may still be the slowest. A rate is along that one way, and counts no time in any minimum but the start. A hop's end may fall further. A single hop may be undone, so these aren't the activation energies of diffusion. A hop is a site's lowest of its sort in r²SCAN, even where the defect would sooner ionise. A site has no value where none of that sort was converged, and may have none where its search suggests a lower one, so those that have one needn't be typical. Nor has it one in a method in which the hop is shallow, with a filled level at its start or a counted saddle over the conduction edge or within 0.3 eV of it. Rates are from harmonic transition-state theory with quantum modes and no thermal expansion, times Skodje and Truhlar's tunnelling factor for a parabolic barrier. A prefactor is one saddle's rate divided by exp(−barrier/kT), so it includes the zero-point energy, which the barrier leaves out. Every method's rate has r²SCAN's prefactor, in which any other mode within 15 cm⁻¹ of zero counts as 15. Two sites of a cell that give the same values, as where they lead to one form, count once. The methods share their sites, so they can agree on a difference that is only the sites' scatter, and the margin is only about one standard error of a difference. Against the RPA at the same structures, 36 barriers of defects with H were on average 12% lower in r²SCAN, and 7 to 8% in HSE06 and DD-PBE0, while HISS's scattered by 12%. For 24 of bare vacancies, the root mean square difference was 5% in HSE06 and DD-PBE0, 10% in r²SCAN and 14% in HISS. Converged again in cells eight times as large, in r²SCAN at the lower cutoff, 61 barriers moved by 0.10 eV (root mean square; 12% of their mean), and most where the defect rearranges the film widely. Nine more had saddles whose filled level lay over r²SCAN's conduction edge or within 0.3 eV of it, and at least four of those ionised. Even with their electrons kept at the defect, the nine fell by 25% on average (17% in HSE06 at those structures), and two by over 75%. We found no measured barrier or rate that is known to be this defect's, so these values are unchecked. Models of films' anneals and transistors' drift that were built on like calculations have missed their tests against measurements."], "members": [{"member": "In:Ga:Zn = 1:2:0, cooled at 10 K/ps", "note": "Over 28 of 32 sites, with a standard error of about 0.50. At 2 of the 32 sites the hop is too fast for the theory in some method, and the mean takes its formula's rate all the same, up to kT/h.", "r²SCAN": 8.1, "HSE06": 7.8, "DD-PBE0": 7.7, "HISS": 7.2, "HSE06, relaxed": 7.8}, {"member": "In:Ga:Zn = 1:2:1, cooled at 10 K/ps", "note": "Over 27 of 32 sites, with a standard error of about 0.47. At 1 of the 32 sites the hop is too fast for the theory in some method, and the mean takes its formula's rate all the same, up to kT/h.", "r²SCAN": 8.9, "HSE06": 8.8, "DD-PBE0": 8.7, "HISS": 8.3, "HSE06, relaxed": 8.8}], "agreement": {"margin": 0.7, "all methods": {"on_each_member's_sign": {"agree": 2, "disagree": 0}, "on_each_pair's_order": {"agree": 1, "disagree": 0}}, "HSE06 against r²SCAN": {"on_each_member's_sign": {"agree": 2, "disagree": 0}, "on_each_pair's_order": {"agree": 1, "disagree": 0}, "mean_difference": -0.2, "mean_absolute_difference_as_percent_of_the_mean_size": 2.4, "mean_absolute_difference_in_changes_between_members_as_percent_of_their_mean_size": 25.0}, "DD-PBE0 against r²SCAN": {"on_each_member's_sign": {"agree": 2, "disagree": 0}, "on_each_pair's_order": {"agree": 1, "disagree": 0}, "mean_difference": -0.3, "mean_absolute_difference_as_percent_of_the_mean_size": 3.5, "mean_absolute_difference_in_changes_between_members_as_percent_of_their_mean_size": 25.0}, "HISS against r²SCAN": {"on_each_member's_sign": {"agree": 2, "disagree": 0}, "on_each_pair's_order": {"agree": 1, "disagree": 0}, "mean_difference": -0.75, "mean_absolute_difference_as_percent_of_the_mean_size": 8.8, "mean_absolute_difference_in_changes_between_members_as_percent_of_their_mean_size": 37.5}, "HSE06, relaxed against r²SCAN": {"on_each_member's_sign": {"agree": 2, "disagree": 0}, "on_each_pair's_order": {"agree": 1, "disagree": 0}, "mean_difference": -0.2, "mean_absolute_difference_as_percent_of_the_mean_size": 2.4, "mean_absolute_difference_in_changes_between_members_as_percent_of_their_mean_size": 25.0}}}, {"quantity": "the mean over sites of the barrier of the lowest hop found at charge 0 (the vacancy moves), in eV", "methods_and_checks": ["Plane-wave PAW DFT, in periodic amorphous cells of about 72 metal atoms that a learned potential quenched and r²SCAN relaxed. r²SCAN found the structures, and the hybrids are single points there. DD-PBE0 has 1/ε∞ of exact exchange, and HISS is a double range-separated hybrid. \"HSE06, relaxed\" is no single point, but has each structure converged again in HSE06. At each charge DFT relaxed starting structures about the site, and for a full shell that stayed there a learned potential proposed more. The lowest form at the site was taken, which needn't be the lowest in the cell. Where hops were searched, it then settled, step by step, into any lower minimum that it reaches with its electrons kept, either over less than 0.2 eV or, if that minimum is no hop away, by a way no higher than its lowest hop. Values are for the settled form unless they say otherwise. A vacancy lies at that O site of the perfect film which is left over when all O are matched to those by the least movement, so it can move while trapped electrons stay on some of the same metals. An ionised one often settles at another site, and its main level then includes that move. Annealing, which wasn't done, would let an ionised one find lower sites and the glass close up further about it, and so raise its levels. A hop moves an O or H by over 1.5 Å to another site, or changes what an H is bonded to. It keeps any trapped electrons at every minimum and saddle on its way, and in r²SCAN has a barrier back of at least 0.15 eV. Its barrier is r²SCAN's highest saddle over the start, with no zero-point energy or correction for images. Where it has several, those within 0.1 eV of that one were tested too, and some lower ones, as where its prefactor is large. Its rate adds the waiting time over any of them that lengthens the wait by a quarter or more in some method. An untested one may still be the slowest. A rate is along that one way, and counts no time in any minimum but the start. A hop's end may fall further. A single hop may be undone, so these aren't the activation energies of diffusion. A hop is a site's lowest of its sort in r²SCAN, even where the defect would sooner ionise. A site has no value where none of that sort was converged, and may have none where its search suggests a lower one, so those that have one needn't be typical. Nor has it one in a method in which the hop is shallow, with a filled level at its start or a counted saddle over the conduction edge or within 0.3 eV of it. Two sites of a cell that give the same values, as where they lead to one form, count once. The methods share their sites, so they can agree on a difference that is only the sites' scatter, and the margin is only about one standard error of a difference. Against the RPA at the same structures, 36 barriers of defects with H were on average 12% lower in r²SCAN, and 7 to 8% in HSE06 and DD-PBE0, while HISS's scattered by 12%. For 24 of bare vacancies, the root mean square difference was 5% in HSE06 and DD-PBE0, 10% in r²SCAN and 14% in HISS. Converged again in cells eight times as large, in r²SCAN at the lower cutoff, 61 barriers moved by 0.10 eV (root mean square; 12% of their mean), and most where the defect rearranges the film widely. Nine more had saddles whose filled level lay over r²SCAN's conduction edge or within 0.3 eV of it, and at least four of those ionised. Even with their electrons kept at the defect, the nine fell by 25% on average (17% in HSE06 at those structures), and two by over 75%. We found no measured barrier or rate that is known to be this defect's, so these values are unchecked. Models of films' anneals and transistors' drift that were built on like calculations have missed their tests against measurements."], "members": [{"member": "In:Ga:Zn = 1:2:0, cooled at 10 K/ps", "note": "Over 17 of 32 sites, with a standard error of about 0.16. In r²SCAN the defect would probably ionise first at 15 of them, and the hop is shallow at 10 of them, where a larger cell would probably lower its barrier.", "DD-PBE0": 1.77, "HISS": 2.01}, {"member": "In:Ga:Zn = 1:2:1, cooled at 10 K/ps", "note": "Over 26 of 32 sites, with a standard error of about 0.12. In r²SCAN the defect would probably ionise first at 24 of them, and the hop is shallow at 13 of them, where a larger cell would probably lower its barrier.", "DD-PBE0": 1.93}]}, {"quantity": "the mean over sites of log10 of the rate per second of the lowest hop found at charge 0 (the vacancy moves), at 400 °C", "methods_and_checks": ["Plane-wave PAW DFT, in periodic amorphous cells of about 72 metal atoms that a learned potential quenched and r²SCAN relaxed. r²SCAN found the structures, and the hybrids are single points there. DD-PBE0 has 1/ε∞ of exact exchange, and HISS is a double range-separated hybrid. \"HSE06, relaxed\" is no single point, but has each structure converged again in HSE06. At each charge DFT relaxed starting structures about the site, and for a full shell that stayed there a learned potential proposed more. The lowest form at the site was taken, which needn't be the lowest in the cell. Where hops were searched, it then settled, step by step, into any lower minimum that it reaches with its electrons kept, either over less than 0.2 eV or, if that minimum is no hop away, by a way no higher than its lowest hop. Values are for the settled form unless they say otherwise. A vacancy lies at that O site of the perfect film which is left over when all O are matched to those by the least movement, so it can move while trapped electrons stay on some of the same metals. An ionised one often settles at another site, and its main level then includes that move. Annealing, which wasn't done, would let an ionised one find lower sites and the glass close up further about it, and so raise its levels. A hop moves an O or H by over 1.5 Å to another site, or changes what an H is bonded to. It keeps any trapped electrons at every minimum and saddle on its way, and in r²SCAN has a barrier back of at least 0.15 eV. Its barrier is r²SCAN's highest saddle over the start, with no zero-point energy or correction for images. Where it has several, those within 0.1 eV of that one were tested too, and some lower ones, as where its prefactor is large. Its rate adds the waiting time over any of them that lengthens the wait by a quarter or more in some method. An untested one may still be the slowest. A rate is along that one way, and counts no time in any minimum but the start. A hop's end may fall further. A single hop may be undone, so these aren't the activation energies of diffusion. A hop is a site's lowest of its sort in r²SCAN, even where the defect would sooner ionise. A site has no value where none of that sort was converged, and may have none where its search suggests a lower one, so those that have one needn't be typical. Nor has it one in a method in which the hop is shallow, with a filled level at its start or a counted saddle over the conduction edge or within 0.3 eV of it. Rates are from harmonic transition-state theory with quantum modes and no thermal expansion, times Skodje and Truhlar's tunnelling factor for a parabolic barrier. A prefactor is one saddle's rate divided by exp(−barrier/kT), so it includes the zero-point energy, which the barrier leaves out. Every method's rate has r²SCAN's prefactor, in which any other mode within 15 cm⁻¹ of zero counts as 15. Two sites of a cell that give the same values, as where they lead to one form, count once. The methods share their sites, so they can agree on a difference that is only the sites' scatter, and the margin is only about one standard error of a difference. Against the RPA at the same structures, 36 barriers of defects with H were on average 12% lower in r²SCAN, and 7 to 8% in HSE06 and DD-PBE0, while HISS's scattered by 12%. For 24 of bare vacancies, the root mean square difference was 5% in HSE06 and DD-PBE0, 10% in r²SCAN and 14% in HISS. Converged again in cells eight times as large, in r²SCAN at the lower cutoff, 61 barriers moved by 0.10 eV (root mean square; 12% of their mean), and most where the defect rearranges the film widely. Nine more had saddles whose filled level lay over r²SCAN's conduction edge or within 0.3 eV of it, and at least four of those ionised. Even with their electrons kept at the defect, the nine fell by 25% on average (17% in HSE06 at those structures), and two by over 75%. We found no measured barrier or rate that is known to be this defect's, so these values are unchecked. Models of films' anneals and transistors' drift that were built on like calculations have missed their tests against measurements."], "members": [{"member": "In:Ga:Zn = 1:2:0, cooled at 10 K/ps", "note": "Over 17 of 32 sites, with a standard error of about 1.12. In r²SCAN the defect would probably ionise first at 15 of them, and the hop is shallow at 10 of them, where a larger cell would probably lower its barrier.", "DD-PBE0": 0.5, "HISS": -1.3}, {"member": "In:Ga:Zn = 1:2:1, cooled at 10 K/ps", "note": "Over 25 of 32 sites, with a standard error of about 0.84. In r²SCAN the defect would probably ionise first at 23 of them, and the hop is shallow at 12 of them, where a larger cell would probably lower its barrier.", "DD-PBE0": -0.3}]}]}